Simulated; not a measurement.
{"formula": "Mg4Pd2Cu", "space_group": "R-3m", "property": "Bader charges", "method": {"name": "r²SCAN, with Bader's analysis of the density", "program": "our DFT code", "known_error": "In our tests on over 100 crystals, our DFT code's and VASP's mean charges of an element differed by 0.01 e in the median, and by about 0.3 e at most, in perchlorates, where our DFT code's match a calculation with all the electrons."}, "notes": ["Sites are numbered by element in the order of the structure's list, and are given only where an element's atoms differ by 0.05 e or more.", "A Bader charge is not an oxidation state: in a salt it's usually smaller, and in an alloy it also counts how the atoms share the space.", "Our own script averages the atoms' charges, and gives any maximum of the density on a bond between two like atoms of a non-metal or metalloid to those atoms.", "Electrons between the atoms, as in an electride, count as an atom's unless the density has a maximum there."], "structure": {"cell": {"a": 4.471, "c": 21.179}, "sites": [["Mg", "6c", 0, 0, 0.129], ["Mg", "6c", 0, 0, 0.3829], ["Pd", "6c", 0, 0, 0.2577], ["Cu", "3a", 0, 0, 0]], "relaxed_in": "r²SCAN", "starting_structure": "a calculated one from the Alexandria database"}, "values": {"mean_charges_e": {"Mg": 1.51, "Pd": -2.56, "Cu": -0.95}, "charges_of_unlike_sites_e": {"Mg1": 1.49, "Mg2": 1.54}, "mean_basin_volumes_Å3": {"Mg": 6.7, "Pd": 37.4, "Cu": 20.5}}, "ground_state": {"method": "r²SCAN", "program": "our DFT code", "energy_above_hull_meV_per_atom": 60, "magnetic_order": "none"}, "run_times": {"this_property": ["Our DFT code, r²SCAN single point with Bader charges (7 atoms, 864 k-points): 15 s on 4 vCPUs (AMD EPYC)."]}}